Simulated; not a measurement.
{"material": "AuZn on AlGaN₂(0001)", "family": "contacts to nitride semiconductors", "design": {"semiconductor": "AlGaN2", "face": "(0001)", "contact": "AuZn"}, "name": "AuZn on AlGaN₂(0001)", "semiconductor": "AlGaN2", "semiconductor_face": "(0001)", "contact": "AuZn", "contact_structure": "relaxed from COD 1510322", "contact_space_group": "Pm-3m", "spin": "none, so any magnetic order is left out", "terminating_element": null, "segregated_element": null, "method": "Periodic cells of alternating semiconductor and contact, each with two interfaces and its own orientation of the contact, which takes the strain. The learned potential PET-MAD chose each cell's endings and arrangement. Our DFT code then relaxed all but the semiconductor's middle in r²SCAN (PAW, 480 eV). A barrier joins r²SCAN's Fermi level to the bulk's HSE06 band edges through the electrostatic potential in that middle, with spin–orbit coupling in the valence edge. It is the named face's, and the interface energy is the mean of that face's and the opposite one's. The interface energy is against the bulk semiconductor and the strained contact, whose strain energy is the learned potential's, at the chemical potentials given, which are in the middle of any range that is left free, and against the pure element for any added atoms. That with no reservoir has each cell at the potentials that favour it least, of those that the two crystals allow with the difference between the two mixed elements held as given. A relaxation has settled once its forces are under 0.12 eV/Å and the next step promises under 0.03 eV, or once they are under 0.35 eV/Å and two steps have gained under 0.03 eV.", "check_against_measurements": {"summary": "This method failed its comparison with measurements on such contacts. Against published electron barriers of 13 contacts on GaN and AlN, it was 1.16 eV off (root mean square), though studies of n-type and p-type layers differ by more than that among themselves. Within one study, the difference between two contacts was 1.00 eV off, which is worse than the 0.42 eV of predicting none. AlGaN₂, BN, most compounds and interface energies are unchecked. That comparison came before the search was made to favour stoichiometric faces, and a rerun of most of its cases was still worse than predicting none. The calculated gaps of GaN and AlN are 3.15 and 5.61 eV, against a measured 3.43 (Liu et al., MRS Proceedings) and 6.02 (Physical Review B 82, 075208, 2010). So these values are this method's, and aren't known to be a real contact's.", "properties": {}}, "notes": ["across this face the ordered alloy is a stack of pure planes, and each face is tried with only three of its four endings, so which parent compound's layer the contact meets, and a surplus of up to a plane, needn't be a preference", "on this polar face the barrier is rough, as the potential's slope in the semiconductor's middle is followed in a straight line to the face", "every interface is clean and at 0 K; the search lets the outer 3 to 4 Å of each crystal mix, which for a reactive metal can take up most or all of the contact, as that may be only 11 Å thick", "the search is short and can miss the lowest arrangement, and the barriers have no image lowering or band bending", "the k-mesh is shifted to leave out the zone's centre, so states at a band's very edge aren't sampled; a negative barrier means that the Fermi level lies in the band, and its size is rough", "VASP supplied the band edges' small steps from the k-mesh to the true extrema, and the spin–orbit shift", "the two mixed elements' chemical potentials differ as the energies of formation of AlN and GaN do, or as nearly as the contact allows", "in choosing the cells, any more or less N than a stoichiometric face has was priced at whichever end of the semiconductor's range of chemical potentials favours it least", "AlGaN₂ is an ordered crystal, which stands for the alloy with equal parts", "the search could add or remove outer atoms, so the element that meets the contact needn't be the one that usually ends this face"], "electron_barrier_eV": 1.76, "hole_barrier_eV": 2.43, "hse06_band_gap_eV": 4.18, "interface_energy_J_per_m2": 0.96, "interface_energy_with_no_reservoir_J_per_m2": 1.03, "values_are": "means over the cells", "cells_without_a_result": 0, "barrier_standard_error_eV": 0.19, "barrier_standard_error_is": "from the 0.27 eV by which such a contact's cells usually scatter", "chemical_potentials_against_the_elements_eV": {"Al": -2.6, "Ga": -0.65, "N": -0.65, "Au": -0.22, "Zn": -0.22}, "cells": [{"contact_face": "(111)", "contact_strains_percent": [-6.6, -6.6], "area_angstrom2": 60.0, "formula": "Al28Au25Ga35N63Zn28", "electron_barrier_eV": 1.8, "hole_barrier_eV": 2.38, "interface_energy_J_per_m2": 0.92, "rough_electron_barrier_at_the_opposite_face_eV": 2.32, "k_mesh": [4, 4, 1], "largest_force_eV_per_angstrom": 0.084, "relaxation_settled": true, "thickest_mixed_layer_angstrom": 0.0, "contact_atoms": 53, "contact_atoms_over_3.6_angstrom_from_the_semiconductors": 37, "structure_from_the_learned_potential": {"lattice_angstrom": [[-1.573, 8.172, 0.0], [-6.291, -5.448, 0.0], [1.507, 2.391, 38.027]], "species": ["Au", "Au", "Zn", "Zn", "Zn", "Au", "Au", "Au", "Au", "Au", "Au", "Zn", "Zn", "Zn", "Zn", "Zn", "Zn", "N", "N", "N", "N", "N", "N", "N", "Ga", "Ga", "Ga", "Ga", "Ga", "Ga", "Ga", "N", "N", "N", "N", "N", "N", "N", "Al", "Al", "Al", "Al", "Al", "Al", "Al", "N", "N", "N", "N", "N", "N", "N", "Ga", "Ga", "Ga", "Ga", "Ga", "Ga", "Ga", "N", "N", "N", "N", "N", "N", "N", "Al", "Al", "Al", "Al", "Al", "Al", "Al", "N", "N", "N", "N", "N", "N", "N", "Ga", "Ga", "Ga", "Ga", "Ga", "Ga", "Ga", "N", "N", "N", "N", "N", "N", "N", "Al", "Al", "Al", "Al", "Al", "Al", "Al", "N", "N", "N", "N", "N", "N", "N", "Ga", "Ga", "Ga", "Ga", "Ga", "Ga", "Ga", "N", "N", "N", "N", "N", "N", "N", "Al", "Al", "Al", "Al", "Al", "Al", "Al", "N", "N", "N", "N", "N", "N", "N", "Ga", "Ga", "Ga", "Ga", "Ga", "Ga", "Ga", "Au", "Au", "Au", "Au", "Au", "Zn", "Zn", "Zn", "Zn", "Au", "Zn", "Zn", "Zn", "Au", "Au", "Au", "Zn", "Zn", "Zn", "Zn", "Au", "Au", "Au", "Au", "Zn", "Zn", "Zn", "Zn", "Au", "Au", "Au", "Au", "Zn", "Zn", "Zn", "Zn"], "cartesian_positions_angstrom": [[-4.172, -2.581, -16.249], [-4.972, 1.461, -16.193], [-0.526, 1.788, -15.262], [-7.357, 1.224, -15.203], [-3.776, 4.393, -14.987], [-1.774, -0.67, -14.5], [-1.201, 4.213, -14.426], [-3.027, 1.901, -14.288], [-6.223, 3.494, -14.261], [-4.694, -0.748, -14.205], [-3.133, 5.391, -12.656], [-4.505, -2.736, -12.528], [-1.601, 8.074, -12.526], [-6.345, -0.144, -12.395], [-4.637, 2.797, -12.427], [-3.13, 0.038, -12.379], [-1.748, 2.838, -12.343], [-4.712, -2.722, -10.565], [-0.011, -0.008, -10.573], [-6.298, 0.002, -10.491], [-4.712, 2.719, -10.496], [-1.569, 2.725, -10.458], [-3.144, 0.008, -10.467], [-3.151, 5.443, -10.466], [-6.271, -3.641, -9.894], [-4.718, -0.922, -9.86], [-6.298, 1.824, -9.874], [-4.726, 4.543, -9.854], [-1.566, -0.909, -9.858], [-3.151, 1.816, -9.817], [-1.58, 4.549, -9.822], [-6.285, -3.638, -7.923], [-4.72, -0.913, -7.903], [-6.293, 1.818, -7.912], [-4.723, 4.54, -7.895], [-1.568, -0.906, -7.897], [-3.147, 1.816, -7.877], [-1.571, 4.539, -7.877], [-4.722, -2.727, -7.32], [-3.145, -0.006, -7.317], [0.002, 0.001, -7.322], [-4.723, 2.726, -7.316], [-3.148, 5.449, -7.315], [-6.289, 0.003, -7.319], [-1.565, 2.719, -7.319], [-4.722, -2.724, -5.43], [-6.29, 0.003, -5.429], [-3.147, -0.002, -5.428], [-4.721, 2.725, -5.427], [-0.0, 0.001, -5.431], [-1.57, 2.722, -5.429], [-3.148, 5.448, -5.425], [-6.291, -3.633, -4.757], [-1.572, 4.54, -4.762], [-4.719, -0.908, -4.759], [-6.292, 1.817, -4.758], [-1.573, -0.907, -4.76], [-3.146, 1.816, -4.761], [-4.72, 4.541, -4.759], [-6.291, -3.632, -2.798], [-1.573, 4.54, -2.798], [-4.718, -0.908, -2.798], [-6.291, 1.816, -2.798], [-1.573, -0.908, -2.798], [-3.145, 1.816, -2.798], [-4.718, 4.54, -2.798], [-4.718, -2.724, -2.226], [-6.291, 0.0, -2.226], [-3.145, 0.0, -2.226], [-4.718, 2.724, -2.226], [0.0, 0.0, -2.226], [-1.573, 2.724, -2.226], [-3.145, 5.448, -2.226], [-4.718, -2.724, -0.334], [-6.291, 0.0, -0.334], [-3.145, 0.0, -0.334], [-4.718, 2.724, -0.334], [0.0, 0.0, -0.334], [-1.573, 2.724, -0.334], [-3.145, 5.448, -0.334], [-6.291, -3.632, 0.334], [-1.573, 4.54, 0.334], [-4.718, -0.908, 0.334], [-6.291, 1.816, 0.334], [-1.573, -0.908, 0.334], [-3.145, 1.816, 0.334], [-4.718, 4.54, 0.334], [-6.291, -3.632, 2.3], [-1.573, 4.54, 2.3], [-4.718, -0.908, 2.3], [-6.291, 1.816, 2.3], [-1.573, -0.908, 2.3], [-3.145, 1.816, 2.3], [-4.718, 4.54, 2.3], [-4.718, -2.724, 2.872], [-6.291, 0.0, 2.872], [-3.145, 0.0, 2.872], [-4.718, 2.724, 2.872], [0.0, 0.0, 2.872], [-1.573, 2.724, 2.872], [-3.145, 5.448, 2.872], [-4.72, -2.722, 4.771], [-6.289, -0.002, 4.774], [-3.147, 0.005, 4.772], [-4.714, 2.724, 4.772], [0.0, 0.005, 4.774], [-1.577, 2.721, 4.772], [-3.152, 5.448, 4.773], [-6.292, -3.624, 5.427], [-1.576, 4.538, 5.414], [-4.712, -0.91, 5.427], [-6.288, 1.818, 5.414], [-1.575, -0.904, 5.415], [-3.146, 1.817, 5.436], [-4.726, 4.538, 5.426], [-6.287, 1.817, 7.388], [-1.573, -0.904, 7.388], [-4.732, 4.532, 7.404], [-6.293, -3.616, 7.409], [-4.704, -0.913, 7.409], [-3.144, 1.816, 7.426], [-1.577, 4.539, 7.385], [-6.288, -0.005, 7.914], [-3.155, 5.447, 7.92], [-1.575, 2.738, 7.969], [-7.862, 2.731, 7.92], [-4.724, 2.72, 7.969], [-4.718, -2.724, 7.981], [-3.134, -0.003, 7.974], [-6.284, -0.016, 9.803], [-3.174, 5.446, 9.806], [-1.578, 2.762, 9.9], [-7.858, 2.74, 9.81], [-4.735, 2.708, 9.898], [-4.721, -2.723, 9.918], [-3.112, -0.009, 9.904], [-1.591, 4.605, 10.496], [-6.329, 1.776, 10.482], [-6.309, -3.64, 10.538], [-3.14, 1.819, 10.558], [-4.719, -0.889, 10.546], [-1.516, -0.931, 10.518], [-4.709, 4.537, 10.564], [-5.243, -0.163, 12.925], [-1.708, 6.304, 12.667], [-0.465, 1.079, 12.989], [-4.068, 4.583, 13.042], [-3.179, 1.848, 13.12], [-4.88, -2.671, 13.235], [-5.854, 2.601, 13.083], [-2.604, -0.828, 13.206], [-1.264, 3.659, 13.441], [-6.884, 0.012, 15.303], [-3.252, -2.406, 15.379], [-4.674, 1.542, 15.315], [-6.04, -5.646, 15.204], [-5.914, -2.892, 15.717], [-3.037, 3.77, 15.583], [-2.396, 0.078, 15.66], [-5.558, 3.586, 16.704], [-2.639, 6.149, 16.952], [-4.78, -0.678, 16.799], [-1.838, 2.11, 17.239], [-0.87, 4.406, 17.94], [-4.319, 1.623, 18.01], [-0.046, 0.269, 17.8], [-3.42, -2.458, 18.166], [-6.676, 1.17, 19.196], [-3.255, 3.938, 18.887], [-5.909, -2.967, 19.214], [-2.465, -0.124, 18.813], [-2.0, 2.055, 20.205], [-4.938, -0.619, 19.891], [-2.672, 6.213, 20.23], [-5.687, 3.421, 19.877], [-0.962, 4.378, 21.047], [-4.652, 1.509, 21.383], [-0.112, 0.453, 21.124], [-3.665, -2.524, 21.092]]}, "structure_relaxed_in_r2scan": {"lattice_angstrom": [[-1.573, 8.172, 0.0], [-6.291, -5.448, 0.0], [1.212, 2.338, 38.075]], "species": ["Au", "Au", "Zn", "Zn", "Zn", "Au", "Au", "Au", "Au", "Au", "Au", "Zn", "Zn", "Zn", "Zn", "Zn", "Zn", "N", "N", "N", "N", "N", "N", "N", "Ga", "Ga", "Ga", "Ga", "Ga", "Ga", "Ga", "N", "N", "N", "N", "N", "N", "N", "Al", "Al", "Al", "Al", "Al", "Al", "Al", "N", "N", "N", "N", "N", "N", "N", "Ga", "Ga", "Ga", "Ga", "Ga", "Ga", "Ga", "N", "N", "N", "N", "N", "N", "N", "Al", "Al", "Al", "Al", "Al", "Al", "Al", "N", "N", "N", "N", "N", "N", "N", "Ga", "Ga", "Ga", "Ga", "Ga", "Ga", "Ga", "N", "N", "N", "N", "N", "N", "N", "Al", "Al", "Al", "Al", "Al", "Al", "Al", "N", "N", "N", "N", "N", "N", "N", "Ga", "Ga", "Ga", "Ga", "Ga", "Ga", "Ga", "N", "N", "N", "N", "N", "N", "N", "Al", "Al", "Al", "Al", "Al", "Al", "Al", "N", "N", "N", "N", "N", "N", "N", "Ga", "Ga", "Ga", "Ga", "Ga", "Ga", "Ga", "Au", "Au", "Au", "Au", "Au", "Zn", "Zn", "Zn", "Zn", "Au", "Zn", "Zn", "Zn", "Au", "Au", "Au", "Zn", "Zn", "Zn", "Zn", "Au", "Au", "Au", "Au", "Zn", "Zn", "Zn", "Zn", "Au", "Au", "Au", "Au", "Zn", "Zn", "Zn", "Zn"], "cartesian_positions_angstrom": [[-4.454, -2.633, -16.178], [-5.041, 1.52, -16.186], [-0.496, 1.784, -15.172], [-7.346, 1.246, -15.026], [-3.855, 4.547, -14.918], [-1.89, -0.739, -14.616], [-1.248, 4.189, -14.471], [-3.03, 1.917, -14.283], [-6.194, 3.469, -14.218], [-4.797, -0.682, -14.176], [-3.085, 5.513, -12.616], [-4.487, -2.701, -12.542], [-1.528, 7.944, -12.507], [-6.435, -0.083, -12.384], [-4.652, 2.748, -12.407], [-3.112, -0.004, -12.414], [-1.792, 2.878, -12.333], [-4.704, -2.722, -10.566], [-0.01, -0.012, -10.551], [-6.298, 0.002, -10.464], [-4.708, 2.715, -10.477], [-1.569, 2.732, -10.452], [-3.138, 0.007, -10.486], [-3.141, 5.444, -10.437], [-6.267, -3.641, -9.915], [-4.713, -0.92, -9.877], [-6.297, 1.824, -9.862], [-4.725, 4.542, -9.863], [-1.569, -0.905, -9.854], [-3.145, 1.808, -9.824], [-1.573, 4.549, -9.808], [-6.283, -3.637, -7.919], [-4.715, -0.912, -7.897], [-6.291, 1.819, -7.89], [-4.72, 4.54, -7.887], [-1.569, -0.905, -7.881], [-3.144, 1.814, -7.869], [-1.57, 4.538, -7.856], [-4.72, -2.727, -7.327], [-3.145, -0.006, -7.316], [0.002, 0.004, -7.322], [-4.719, 2.726, -7.317], [-3.148, 5.45, -7.315], [-6.284, 0.001, -7.319], [-1.562, 2.716, -7.32], [-4.72, -2.725, -5.426], [-6.287, 0.001, -5.421], [-3.146, -0.003, -5.419], [-4.718, 2.724, -5.42], [0.002, 0.001, -5.423], [-1.568, 2.72, -5.421], [-3.146, 5.448, -5.418], [-6.289, -3.633, -4.762], [-1.571, 4.539, -4.767], [-4.718, -0.91, -4.763], [-6.29, 1.816, -4.764], [-1.571, -0.908, -4.764], [-3.144, 1.815, -4.766], [-4.72, 4.541, -4.764], [-6.291, -3.632, -2.798], [-1.573, 4.54, -2.798], [-4.718, -0.908, -2.798], [-6.291, 1.816, -2.798], [-1.573, -0.908, -2.798], [-3.145, 1.816, -2.798], [-4.718, 4.54, -2.798], [-4.718, -2.724, -2.226], [-6.291, 0.0, -2.226], [-3.145, 0.0, -2.226], [-4.718, 2.724, -2.226], [0.0, 0.0, -2.226], [-1.573, 2.724, -2.226], [-3.145, 5.448, -2.226], [-4.718, -2.724, -0.334], [-6.291, 0.0, -0.334], [-3.145, 0.0, -0.334], [-4.718, 2.724, -0.334], [0.0, 0.0, -0.334], [-1.573, 2.724, -0.334], [-3.145, 5.448, -0.334], [-6.291, -3.632, 0.334], [-1.573, 4.54, 0.334], [-4.718, -0.908, 0.334], [-6.291, 1.816, 0.334], [-1.573, -0.908, 0.334], [-3.145, 1.816, 0.334], [-4.718, 4.54, 0.334], [-6.291, -3.632, 2.3], [-1.573, 4.54, 2.3], [-4.718, -0.908, 2.3], [-6.291, 1.816, 2.3], [-1.573, -0.908, 2.3], [-3.145, 1.816, 2.3], [-4.718, 4.54, 2.3], [-4.718, -2.724, 2.872], [-6.291, 0.0, 2.872], [-3.145, 0.0, 2.872], [-4.718, 2.724, 2.872], [0.0, 0.0, 2.872], [-1.573, 2.724, 2.872], [-3.145, 5.448, 2.872], [-4.716, -2.723, 4.764], [-6.284, -0.003, 4.766], [-3.144, 0.004, 4.765], [-4.71, 2.723, 4.764], [0.005, 0.005, 4.766], [-1.571, 2.721, 4.764], [-3.146, 5.447, 4.766], [-6.288, -3.625, 5.431], [-1.57, 4.537, 5.418], [-4.708, -0.911, 5.431], [-6.284, 1.817, 5.418], [-1.57, -0.905, 5.418], [-3.141, 1.816, 5.436], [-4.722, 4.537, 5.427], [-6.279, 1.816, 7.373], [-1.565, -0.905, 7.373], [-4.724, 4.532, 7.388], [-6.286, -3.619, 7.396], [-4.696, -0.913, 7.397], [-3.133, 1.816, 7.405], [-1.567, 4.538, 7.374], [-6.28, -0.002, 7.929], [-3.146, 5.447, 7.926], [-1.566, 2.735, 7.982], [-7.852, 2.727, 7.936], [-4.713, 2.717, 7.973], [-4.712, -2.727, 7.987], [-3.123, -0.0, 7.977], [-6.271, -0.01, 9.806], [-3.159, 5.445, 9.8], [-1.561, 2.76, 9.898], [-7.843, 2.733, 9.812], [-4.712, 2.704, 9.874], [-4.71, -2.73, 9.908], [-3.098, -0.0, 9.888], [-1.576, 4.6, 10.512], [-6.302, 1.788, 10.548], [-6.295, -3.648, 10.574], [-3.126, 1.824, 10.587], [-4.701, -0.892, 10.524], [-1.508, -0.929, 10.534], [-4.695, 4.526, 10.556], [-5.083, -0.226, 12.914], [-1.672, 6.22, 12.647], [-0.466, 1.014, 12.984], [-4.099, 4.526, 13.018], [-3.139, 1.86, 13.147], [-4.888, -2.743, 13.329], [-5.856, 2.452, 13.039], [-2.54, -0.929, 13.119], [-1.175, 3.635, 13.376], [-6.669, 0.034, 15.242], [-3.238, -2.396, 15.416], [-4.581, 1.683, 15.416], [-5.796, -5.601, 15.199], [-5.811, -2.855, 15.797], [-2.956, 3.914, 15.518], [-2.319, 0.071, 15.488], [-5.462, 3.661, 16.87], [-2.609, 6.248, 16.847], [-4.622, -0.635, 16.878], [-1.989, 2.112, 17.135], [-0.956, 4.396, 17.759], [-4.309, 1.618, 18.195], [-0.149, 0.382, 17.672], [-3.216, -2.369, 18.328], [-7.005, 1.18, 19.137], [-3.12, 3.841, 19.18], [-6.291, -2.99, 19.314], [-2.379, 0.034, 19.118], [-2.02, 1.988, 20.897], [-5.172, -0.636, 19.729], [-2.854, 6.229, 20.576], [-5.833, 3.479, 19.648], [-1.092, 4.431, 21.116], [-5.01, 1.556, 21.295], [-0.053, 0.291, 21.139], [-4.084, -2.601, 21.089]]}}, {"contact_face": "(111)", "contact_strains_percent": [-6.6, -6.6], "area_angstrom2": 60.0, "formula": "Al28Au25Ga35N63Zn27", "electron_barrier_eV": 1.71, "hole_barrier_eV": 2.48, "interface_energy_J_per_m2": 1.0, "rough_electron_barrier_at_the_opposite_face_eV": 2.41, "k_mesh": [4, 4, 1], "largest_force_eV_per_angstrom": 0.086, "relaxation_settled": true, "thickest_mixed_layer_angstrom": 0.0, "contact_atoms": 52, "contact_atoms_over_3.6_angstrom_from_the_semiconductors": 36, "structure_from_the_learned_potential": {"lattice_angstrom": [[-1.573, 8.172, 0.0], [-6.291, -5.448, 0.0], [2.543, 5.405, 37.868]], "species": ["Au", "Au", "Zn", "Zn", "Zn", "Au", "Au", "Au", "Au", "Au", "Au", "Zn", "Zn", "Zn", "Zn", "Zn", "N", "N", "N", "N", "N", "N", "N", "Ga", "Ga", "Ga", "Ga", "Ga", "Ga", "Ga", "N", "N", "N", "N", "N", "N", "N", "Al", "Al", "Al", "Al", "Al", "Al", "Al", "N", "N", "N", "N", "N", "N", "N", "Ga", "Ga", "Ga", "Ga", "Ga", "Ga", "Ga", "N", "N", "N", "N", "N", "N", "N", "Al", "Al", "Al", "Al", "Al", "Al", "Al", "N", "N", "N", "N", "N", "N", "N", "Ga", "Ga", "Ga", "Ga", "Ga", "Ga", "Ga", "N", "N", "N", "N", "N", "N", "N", "Al", "Al", "Al", "Al", "Al", "Al", "Al", "N", "N", "N", "N", "N", "N", "N", "Ga", "Ga", "Ga", "Ga", "Ga", "Ga", "Ga", "N", "N", "N", "N", "N", "N", "N", "Al", "Al", "Al", "Al", "Al", "Al", "Al", "N", "N", "N", "N", "N", "N", "N", "Ga", "Ga", "Ga", "Ga", "Ga", "Ga", "Ga", "Au", "Au", "Au", "Au", "Au", "Zn", "Zn", "Zn", "Zn", "Zn", "Zn", "Zn", "Au", "Au", "Au", "Au", "Zn", "Zn", "Zn", "Zn", "Au", "Au", "Au", "Au", "Zn", "Zn", "Zn", "Zn", "Au", "Au", "Au", "Au", "Zn", "Zn", "Zn", "Zn"], "cartesian_positions_angstrom": [[-3.414, 5.285, -15.573], [-6.873, -4.048, -15.133], [-2.988, 2.798, -14.492], [-2.183, -0.546, -14.495], [-7.32, 1.436, -14.808], [-5.713, 3.556, -14.419], [-4.436, -1.862, -14.883], [-7.095, -1.208, -14.464], [-4.676, 0.84, -14.135], [-3.235, 5.357, -12.766], [-0.236, 0.125, -12.673], [-1.447, 2.718, -12.454], [-4.519, -2.933, -12.474], [-3.043, 0.01, -12.322], [-4.592, 2.708, -12.326], [-6.523, 0.151, -12.402], [-4.715, -2.721, -10.552], [-1.561, 2.718, -10.52], [-3.156, 5.437, -10.55], [-3.15, -0.002, -10.433], [-0.003, -0.002, -10.499], [-6.309, 0.01, -10.503], [-4.703, 2.721, -10.432], [-4.74, -0.916, -9.869], [-1.591, 4.539, -9.869], [-4.713, 4.556, -9.846], [-1.56, -0.931, -9.86], [-6.277, -3.636, -9.866], [-3.122, 1.818, -9.813], [-6.3, 1.822, -9.846], [-4.729, -0.913, -7.907], [-1.578, 4.536, -7.907], [-4.722, 4.546, -7.893], [-3.135, 1.816, -7.875], [-6.287, -3.632, -7.904], [-1.569, -0.918, -7.894], [-6.291, 1.817, -7.89], [-6.296, -0.001, -7.324], [-3.147, -0.01, -7.326], [-4.717, 2.726, -7.315], [-3.145, 5.445, -7.313], [-0.002, -0.001, -7.319], [-1.564, 2.726, -7.312], [-4.721, -2.722, -7.316], [-4.72, -2.723, -5.425], [-6.292, -0.002, -5.431], [-3.147, -0.002, -5.433], [-4.72, 2.724, -5.424], [-0.001, 0.001, -5.428], [-1.571, 2.726, -5.424], [-3.147, 5.447, -5.423], [-6.291, -3.633, -4.758], [-1.574, 4.542, -4.757], [-4.719, -0.906, -4.759], [-6.292, 1.814, -4.76], [-1.574, -0.908, -4.76], [-3.146, 1.815, -4.762], [-4.719, 4.539, -4.758], [-6.291, -3.632, -2.798], [-1.573, 4.54, -2.798], [-4.718, -0.908, -2.798], [-6.291, 1.816, -2.798], [-1.573, -0.908, -2.798], [-3.145, 1.816, -2.798], [-4.718, 4.54, -2.798], [-4.718, -2.724, -2.226], [-6.291, 0.0, -2.226], [-3.145, 0.0, -2.226], [-4.718, 2.724, -2.226], [0.0, 0.0, -2.226], [-1.573, 2.724, -2.226], [-3.145, 5.448, -2.226], [-4.718, -2.724, -0.334], [-6.291, 0.0, -0.334], [-3.145, 0.0, -0.334], [-4.718, 2.724, -0.334], [0.0, 0.0, -0.334], [-1.573, 2.724, -0.334], [-3.145, 5.448, -0.334], [-6.291, -3.632, 0.334], [-1.573, 4.54, 0.334], [-4.718, -0.908, 0.334], [-6.291, 1.816, 0.334], [-1.573, -0.908, 0.334], [-3.145, 1.816, 0.334], [-4.718, 4.54, 0.334], [-6.291, -3.632, 2.3], [-1.573, 4.54, 2.3], [-4.718, -0.908, 2.3], [-6.291, 1.816, 2.3], [-1.573, -0.908, 2.3], [-3.145, 1.816, 2.3], [-4.718, 4.54, 2.3], [-4.718, -2.724, 2.872], [-6.291, 0.0, 2.872], [-3.145, 0.0, 2.872], [-4.718, 2.724, 2.872], [0.0, 0.0, 2.872], [-1.573, 2.724, 2.872], [-3.145, 5.448, 2.872], [-4.715, -2.724, 4.773], [-6.293, 0.0, 4.772], [-3.152, -0.001, 4.775], [-4.722, 2.729, 4.774], [0.002, -0.002, 4.775], [-1.574, 2.729, 4.774], [-3.149, 5.444, 4.772], [-6.29, -3.629, 5.415], [-1.574, 4.547, 5.426], [-4.726, -0.912, 5.427], [-6.286, 1.813, 5.427], [-1.575, -0.911, 5.413], [-3.149, 1.82, 5.416], [-4.719, 4.54, 5.436], [-1.576, -0.913, 7.384], [-6.289, -3.631, 7.387], [-1.573, 4.556, 7.405], [-3.143, 1.822, 7.389], [-4.73, -0.918, 7.407], [-6.274, 1.81, 7.409], [-4.718, 4.539, 7.428], [-1.57, 2.735, 7.922], [-3.151, 0.0, 7.912], [-7.861, 2.72, 7.913], [-4.706, 2.72, 7.974], [-4.727, -2.731, 7.97], [-3.144, 5.457, 7.971], [-6.291, -0.001, 7.979], [-3.164, 0.002, 9.795], [-1.567, 2.746, 9.812], [-7.858, 2.716, 9.794], [-3.144, 5.474, 9.902], [-4.69, 2.713, 9.915], [-4.741, -2.744, 9.901], [-6.294, -0.008, 9.914], [-3.089, 1.794, 10.493], [-6.337, -3.672, 10.5], [-1.591, -0.845, 10.494], [-4.7, -0.91, 10.544], [-6.307, 1.827, 10.53], [-1.582, 4.526, 10.57], [-4.716, 4.546, 10.558], [-1.488, 0.969, 12.679], [-3.778, -0.85, 12.926], [-1.908, 3.814, 13.076], [-6.651, 2.464, 12.964], [-4.646, 4.515, 13.111], [-5.667, -2.852, 13.21], [-6.185, -0.059, 13.271], [-2.644, 6.426, 13.028], [-4.003, 1.843, 13.422], [-1.043, 2.019, 15.304], [-1.989, 5.378, 15.363], [-6.204, 3.93, 15.29], [-5.068, -1.564, 15.503], [-3.405, 3.156, 15.689], [-2.044, -0.597, 15.229], [-5.989, 1.224, 15.583], [-4.556, 5.478, 16.653], [-7.91, 2.616, 16.874], [-3.786, 0.622, 16.79], [-6.939, -1.49, 17.248], [-1.627, 1.646, 17.962], [-4.527, -1.431, 18.384], [-2.349, 5.798, 17.963], [-5.476, 3.159, 17.766], [-3.349, 3.764, 19.253], [-6.649, 1.173, 19.36], [-2.123, -0.614, 19.394], [-5.571, -3.751, 19.327], [-8.015, 2.616, 21.082], [-4.814, 5.49, 20.656], [-7.059, -1.595, 19.915], [-4.056, 1.262, 19.416], [-2.034, 1.781, 20.995], [-4.88, -0.593, 20.992], [-2.29, 5.515, 21.19], [-5.371, 2.947, 20.988]]}, "structure_relaxed_in_r2scan": {"lattice_angstrom": [[-1.573, 8.172, 0.0], [-6.291, -5.448, 0.0], [2.626, 5.414, 37.769]], "species": ["Au", "Au", "Zn", "Zn", "Zn", "Au", "Au", "Au", "Au", "Au", "Au", "Zn", "Zn", "Zn", "Zn", "Zn", "N", "N", "N", "N", "N", "N", "N", "Ga", "Ga", "Ga", "Ga", "Ga", "Ga", "Ga", "N", "N", "N", "N", "N", "N", "N", "Al", "Al", "Al", "Al", "Al", "Al", "Al", "N", "N", "N", "N", "N", "N", "N", "Ga", "Ga", "Ga", "Ga", "Ga", "Ga", "Ga", "N", "N", "N", "N", "N", "N", "N", "Al", "Al", "Al", "Al", "Al", "Al", "Al", "N", "N", "N", "N", "N", "N", "N", "Ga", "Ga", "Ga", "Ga", "Ga", "Ga", "Ga", "N", "N", "N", "N", "N", "N", "N", "Al", "Al", "Al", "Al", "Al", "Al", "Al", "N", "N", "N", "N", "N", "N", "N", "Ga", "Ga", "Ga", "Ga", "Ga", "Ga", "Ga", "N", "N", "N", "N", "N", "N", "N", "Al", "Al", "Al", "Al", "Al", "Al", "Al", "N", "N", "N", "N", "N", "N", "N", "Ga", "Ga", "Ga", "Ga", "Ga", "Ga", "Ga", "Au", "Au", "Au", "Au", "Au", "Zn", "Zn", "Zn", "Zn", "Zn", "Zn", "Zn", "Au", "Au", "Au", "Au", "Zn", "Zn", "Zn", "Zn", "Au", "Au", "Au", "Au", "Zn", "Zn", "Zn", "Zn", "Au", "Au", "Au", "Au", "Zn", "Zn", "Zn", "Zn"], "cartesian_positions_angstrom": [[-3.518, 5.227, -15.668], [-6.86, -4.058, -15.17], [-2.986, 2.744, -14.529], [-2.067, -0.666, -14.431], [-7.254, 1.46, -14.859], [-5.693, 3.606, -14.388], [-4.419, -1.786, -14.811], [-7.132, -1.225, -14.42], [-4.734, 0.87, -14.087], [-3.217, 5.28, -12.76], [-0.235, 0.088, -12.68], [-1.458, 2.687, -12.441], [-4.471, -2.938, -12.438], [-3.016, 0.091, -12.34], [-4.503, 2.768, -12.319], [-6.663, 0.258, -12.391], [-4.717, -2.719, -10.528], [-1.561, 2.718, -10.501], [-3.157, 5.434, -10.519], [-3.145, 0.005, -10.437], [0.001, 0.004, -10.485], [-6.318, 0.019, -10.504], [-4.701, 2.729, -10.418], [-4.743, -0.901, -9.895], [-1.59, 4.54, -9.868], [-4.715, 4.559, -9.835], [-1.559, -0.928, -9.875], [-6.279, -3.636, -9.866], [-3.126, 1.818, -9.811], [-6.295, 1.83, -9.85], [-4.726, -0.908, -7.906], [-1.577, 4.536, -7.89], [-4.721, 4.548, -7.871], [-3.137, 1.817, -7.859], [-6.287, -3.63, -7.889], [-1.569, -0.916, -7.889], [-6.291, 1.817, -7.878], [-6.293, -0.001, -7.326], [-3.146, -0.01, -7.329], [-4.719, 2.726, -7.315], [-3.143, 5.449, -7.314], [-0.001, -0.0, -7.322], [-1.565, 2.725, -7.311], [-4.722, -2.717, -7.318], [-4.718, -2.722, -5.42], [-6.291, -0.001, -5.424], [-3.147, -0.004, -5.425], [-4.718, 2.724, -5.417], [-0.002, 0.001, -5.421], [-1.57, 2.725, -5.415], [-3.143, 5.447, -5.416], [-6.289, -3.632, -4.762], [-1.571, 4.54, -4.761], [-4.719, -0.907, -4.763], [-6.292, 1.816, -4.765], [-1.574, -0.908, -4.764], [-3.145, 1.814, -4.766], [-4.718, 4.541, -4.763], [-6.291, -3.632, -2.798], [-1.573, 4.54, -2.798], [-4.718, -0.908, -2.798], [-6.291, 1.816, -2.798], [-1.573, -0.908, -2.798], [-3.145, 1.816, -2.798], [-4.718, 4.54, -2.798], [-4.718, -2.724, -2.226], [-6.291, 0.0, -2.226], [-3.145, 0.0, -2.226], [-4.718, 2.724, -2.226], [0.0, 0.0, -2.226], [-1.573, 2.724, -2.226], [-3.145, 5.448, -2.226], [-4.718, -2.724, -0.334], [-6.291, 0.0, -0.334], [-3.145, 0.0, -0.334], [-4.718, 2.724, -0.334], [0.0, 0.0, -0.334], [-1.573, 2.724, -0.334], [-3.145, 5.448, -0.334], [-6.291, -3.632, 0.334], [-1.573, 4.54, 0.334], [-4.718, -0.908, 0.334], [-6.291, 1.816, 0.334], [-1.573, -0.908, 0.334], [-3.145, 1.816, 0.334], [-4.718, 4.54, 0.334], [-6.291, -3.632, 2.3], [-1.573, 4.54, 2.3], [-4.718, -0.908, 2.3], [-6.291, 1.816, 2.3], [-1.573, -0.908, 2.3], [-3.145, 1.816, 2.3], [-4.718, 4.54, 2.3], [-4.718, -2.724, 2.872], [-6.291, 0.0, 2.872], [-3.145, 0.0, 2.872], [-4.718, 2.724, 2.872], [0.0, 0.0, 2.872], [-1.573, 2.724, 2.872], [-3.145, 5.448, 2.872], [-4.711, -2.726, 4.768], [-6.289, -0.001, 4.768], [-3.148, -0.001, 4.77], [-4.717, 2.728, 4.768], [0.006, -0.004, 4.77], [-1.57, 2.727, 4.767], [-3.147, 5.443, 4.768], [-6.286, -3.63, 5.421], [-1.571, 4.545, 5.433], [-4.722, -0.913, 5.433], [-6.281, 1.812, 5.435], [-1.572, -0.913, 5.42], [-3.145, 1.82, 5.423], [-4.716, 4.539, 5.444], [-1.57, -0.914, 7.378], [-6.285, -3.63, 7.378], [-1.571, 4.549, 7.398], [-3.142, 1.82, 7.381], [-4.725, -0.919, 7.399], [-6.272, 1.809, 7.402], [-4.713, 4.538, 7.42], [-1.567, 2.727, 7.948], [-3.146, -0.0, 7.931], [-7.857, 2.724, 7.931], [-4.702, 2.72, 7.994], [-4.722, -2.734, 7.988], [-3.139, 5.454, 7.988], [-6.29, -0.005, 7.992], [-3.156, 0.003, 9.803], [-1.562, 2.737, 9.828], [-7.853, 2.724, 9.801], [-3.135, 5.47, 9.9], [-4.684, 2.718, 9.913], [-4.731, -2.747, 9.9], [-6.294, -0.008, 9.908], [-3.094, 1.793, 10.558], [-6.321, -3.664, 10.557], [-1.576, -0.851, 10.519], [-4.698, -0.912, 10.549], [-6.3, 1.829, 10.54], [-1.577, 4.518, 10.598], [-4.706, 4.549, 10.594], [-1.557, 0.996, 12.667], [-3.841, -0.872, 12.93], [-1.953, 3.892, 13.086], [-6.662, 2.488, 12.942], [-4.702, 4.536, 13.135], [-5.768, -2.863, 13.254], [-6.218, -0.034, 13.262], [-2.734, 6.485, 13.044], [-3.994, 1.881, 13.342], [-1.094, 1.996, 15.367], [-1.973, 5.429, 15.39], [-6.292, 3.984, 15.321], [-5.062, -1.504, 15.504], [-3.405, 3.237, 15.605], [-2.088, -0.602, 15.274], [-5.976, 1.234, 15.538], [-4.594, 5.436, 16.717], [-7.948, 2.583, 16.903], [-3.787, 0.73, 16.801], [-6.956, -1.552, 17.226], [-1.635, 1.631, 18.028], [-4.533, -1.383, 18.342], [-2.362, 5.735, 17.951], [-5.448, 3.057, 17.67], [-3.352, 3.708, 19.196], [-6.66, 1.153, 19.278], [-2.132, -0.654, 19.341], [-5.473, -3.724, 19.183], [-8.003, 2.658, 20.949], [-4.764, 5.448, 20.616], [-7.062, -1.609, 19.868], [-4.073, 1.231, 19.448], [-2.03, 1.791, 20.96], [-4.872, -0.675, 20.919], [-2.249, 5.571, 21.118], [-5.385, 2.947, 20.915]]}}], "notes_on_the_results": {"notes": ["the search could add or remove atoms at the chemical potentials given, as if from a reservoir, and the interface energy includes what that gained; had the two crystals been their only source, with pure elements left over or the alloy's proportions shifted, the same cells would give 1.03 J/m², or less if those elements reacted in turn"]}, "run_times": ["structure search with the learned potential PET-MAD, 2 runs (178 to 179 atoms): 617 to 900 s each on 16 vCPUs (AMD EPYC, Intel Xeon).", "r²SCAN relaxation in our DFT code, 2 runs (178 to 179 atoms): 232 to 338 s each on 16 vCPUs (AMD EPYC, Intel Xeon).", "r²SCAN single point in our DFT code (179 atoms): 895 s on 16 vCPUs (AMD EPYC).", "r²SCAN single point in our DFT code (178 atoms): 364 s on 16 vCPUs (Intel Xeon)."]}